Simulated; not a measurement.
{"film": "amorphous Ta₂O₅", "guest": "Be", "method": "Plane-wave PAW DFT in our DFT code, at Γ, in fixed periodic cells with one added atom of the guest. Many starts were proposed by a learned potential, and r²SCAN found every structure here, with a cutoff of 330 eV, coarse grids and a held total spin. Energies are single points at those structures, with a free spin and the program's search for lower electronic states, in r²SCAN, r²SCAN+rVV10 and PBEsol at 570 eV, and in HSE06 and DD-PBE0 at 510 eV. (The cutoffs are smooth, and the program's warnings quote their upper ends, 10% higher.) Another method may prefer another site, spin or path than r²SCAN's. DD-PBE0 is PBE0 with 1/ε∞ of exact exchange, here 0.23. A full shell with a wide gap was tested for a magnetic state only in r²SCAN. There is no spin–orbit coupling, and no thermal or zero-point term. A cell's highest filled and lowest empty Kohn–Sham levels are given where they lie at the guest, shifted for its images, which can put them outside the gap.", "cells": "The film is modelled by 6 periodic cells, with no surface, which were chosen from 8 for a low energy and a wide gap. First the learned potential PET-MAD-S 1.6 quenched them from the melt at a median rate of about 70 K/ps, with springs to keep hot anions from pairing. r²SCAN, in an earlier build of our DFT code, then aged each by keeping whichever of over 100 local disturbances lowered it, and r²SCAN+rVV10 relaxed it to zero stress. This record uses 3 of them.", "check_against_measurements": "We found no measured energy of solution or charge level to check these against. Ten ions' bonds in silica, two silicate glasses and As₂Se₃ were a mean of 3.7% from those in X-ray absorption, and mostly too long, which missed our mark of 3%. The measured ions have compensating charges nearby, which these lack, and six are in a glass of another composition.", "known_errors": "Cells scatter by a median 0.14 eV, and in 10 trials another seed's first search moved the stablest energy by a mean of 0.15 eV (each about 6% of a typical one), and at worst by 0.65 eV. In cells four times as large, 9 energies at charge +1 moved by a mean of 0.02 eV (about 1%), 16 at +2 by 0.10 eV (2%), and 10 at higher charges by 0.25 eV (5%), and at worst by 0.53 eV. About a tenth of charged sites have a potential that is centred away from the guest, and can be further off. VASP's r²SCAN, at the same structures, differed from 21 energies of solution by a mean of 0.04 eV (1.5%). A search twice as hard found a site over 0.1 eV lower for 16 of 81 charges, and ended that much higher for 3. Real films have rarer and deeper sites, and other defects, than a few small cells do, and their density may differ.", "film_alone": {"atoms_in_a_cell": {"O": 75, "Ta": 30}, "density_g_per_cm3": 7.82, "r²SCAN_permittivity_at_Γ_as_a_median_of_three_cells": {"static": 22.33, "optical": 4.35}, "gap_at_Γ_eV": {"r²SCAN": 3.74, "r²SCAN+rVV10": 3.73, "PBEsol": 3.27, "HSE06": 4.81, "DD-PBE0": 5.39}}, "definitions": "An energy of solution is that of moving one atom from its own crystal (hcp Be, relaxed in each semilocal method on a dense mesh), or from the vacuum, to the lowest site found in a cell. Any electrons go to or from the middle of that method's gap. A real contact sets another Fermi level, and each eV higher adds the charge × 1 eV, so a negative energy needn't mean that the metal dissolves. A charge is the whole cell's, and needn't be the guest's oxidation state. Its images are corrected by Kumagai and Oba's scheme. Charges from 0 to +2 were tried. A learned potential relaxed over 100 starts in a cell, in its voids and its bonds, and at each charge r²SCAN relaxed the lowest few and some others. In cell 1 r²SCAN also started from low sites found there for Cu, Ge and Ni. In cell 2 r²SCAN also started from low sites found there for Ge, Cu and Rh. In cell 3 r²SCAN also started from low sites found there for W, Zn and Ir. The guest replaces no atom, so a slow reaction with the film could end lower. A charge has values only if r²SCAN leaves no loose electron, hole or spin in the film in at least half of the cells, though the film's own bonds may take up or give a pair of electrons. A level under 0 or over the gap lies in a band. Two of the film's atoms count as bonded up to 0.33 Å over their covalent radii's sum, unless both are Si, Ge, B or P and they share two or more N, O or C neighbours. A bond is listed as broken or made only if their distance also changes by over 0.5 Å, and a metal's contacts with metals, Si or Ge aren't listed.", "stablest_charge_at_mid-gap": {"r²SCAN": "+2", "r²SCAN+rVV10": "+2", "PBEsol": "+2", "HSE06": "+2", "DD-PBE0": "+2"}, "its_mean_energy_of_solution_eV": {"from_its_crystal": {"r²SCAN": -3.93, "r²SCAN+rVV10": -4.0, "PBEsol": -3.69}, "from_the_free_atom": {"r²SCAN": -7.73, "r²SCAN+rVV10": -7.88, "PBEsol": -7.67, "HSE06": -7.96, "DD-PBE0": -7.92}}, "methods_agree_on": {"the_sign_from_its_crystal": true, "the_sign_from_the_free_atom": true}, "by_charge": {"+2": {"mean_from_its_crystal_eV": {"r²SCAN": -3.93, "r²SCAN+rVV10": -4.0, "PBEsol": -3.69}, "mean_from_the_free_atom_eV": {"r²SCAN": -7.73, "r²SCAN+rVV10": -7.88, "PBEsol": -7.67, "HSE06": -7.96, "DD-PBE0": -7.92}, "r²SCAN_lowest_sites": {"cell 1": {"from_its_crystal_eV": -4.26, "charge_correction_in_that_eV": 0.23, "film's_bonds_changed": {"broken": {"Ta–O": 1}, "made": {"Ta–O": 1}}, "neighbours_Å": "O 1.64, O 1.68, O 1.68, O 1.70", "guest's_Bader_charge_e": 1.77, "cell's_moment_μB": 0, "atoms_within_3.6_Å_of_the_guest_xyz": "O -1.13 0.75 0.93; O -0.36 0.97 -1.32; O 1.56 0.34 0.53; O -0.23 -1.65 -0.29; Ta -1.62 2.33 -0.36; O 0.49 -0.18 2.99; O 2.04 0.25 -2.23; Ta -1.28 0.30 2.81; O 0.21 3.10 0.17; Ta -1.23 -2.22 -1.86; Ta 3.05 0.52 -0.75; O -0.57 -1.01 -3.03; Ta 0.30 0.85 -3.14; Ta 2.36 0.28 2.47; O -2.44 -1.12 2.22"}, "cell 2": {"from_its_crystal_eV": -3.62, "charge_correction_in_that_eV": 0.27, "film's_bonds_changed": {"broken": {"Ta–O": 2}, "made": {"Ta–O": 3}}, "neighbours_Å": "O 1.63, O 1.64, O 1.66, O 1.71", "guest's_Bader_charge_e": 1.77, "cell's_moment_μB": 0, "highest_filled_level": {"over_the_film's_valence_edge_eV": -0.23, "share_on_the_guest": 0.01}, "atoms_within_3.6_Å_of_the_guest_xyz": "O -0.72 -1.08 0.99; O 1.07 0.50 1.14; O 0.89 -0.87 -1.10; O -1.15 1.24 -0.23; Ta 0.53 -0.89 2.57; O -1.39 -1.70 -1.70; O 0.96 2.44 -0.99; Ta 2.23 1.82 0.31; Ta -1.81 -2.39 -0.01; O 2.99 0.61 -0.91; Ta 0.12 -1.36 -2.89; O -0.29 0.57 -3.16; Ta -2.98 1.12 0.55; O -3.31 -0.68 -0.20; O 1.47 -2.55 1.83; Ta 2.99 -1.27 -1.40"}, "cell 3": {"from_its_crystal_eV": -3.91, "charge_correction_in_that_eV": 0.3, "film's_bonds_changed": "none", "neighbours_Å": "O 1.66, O 1.69, O 1.70, O 1.72", "guest's_Bader_charge_e": 1.78, "cell's_moment_μB": 0, "atoms_within_3.6_Å_of_the_guest_xyz": "O 0.32 -1.40 -0.83; O -0.30 0.99 -1.33; O -1.30 -0.76 0.80; O 0.55 0.77 1.44; Ta -0.77 -0.19 2.62; Ta -1.86 -2.23 -0.30; O 2.29 1.85 -0.84; O -2.37 -0.94 -1.78; O 0.61 -1.68 2.56; O 3.09 -0.55 0.09; Ta -2.16 1.11 -2.11; Ta 1.25 1.60 -2.51; O -2.80 1.57 -0.45; O 2.06 -0.35 -2.53; Ta 1.19 -2.13 -2.32; O -2.33 0.93 2.40"}}}}, "charges_with_no_value": {"0": "In r²SCAN an electron lies in the film, away from the guest, in most or all of the cells.", "+1": "In r²SCAN an electron lies in the film, away from the guest, in most or all of the cells."}, "run_times": ["the guest's starting places, by geometry alone, 3 runs: 6 to 9 s each on 4 vCPUs (AMD EPYC 9755).", "relaxations with a learned potential, and not DFT, 18 runs (106 atoms): 5 to 17 s each on one shared H100.", "relaxations at each charge, in r²SCAN at the searches' cutoff, in our DFT code, 3 runs (106 atoms): 40 to 49 s each on one H100.", "relaxations at each charge, in r²SCAN at the searches' cutoff, in our DFT code, 3 runs (106 atoms): 336 to 483 s each on 4 vCPUs (AMD EPYC 9755).", "single points in r²SCAN, then r²SCAN+rVV10, then PBEsol, with the search for lower states, in our DFT code, 6 runs (105 to 106 atoms): 105 to 544 s each on 8 vCPUs (AMD EPYC, AMD EPYC 9755).", "single points in HSE06, then DD-PBE0, with the search for lower states, in our DFT code, 3 runs (105 atoms): 15 to 18 s each on one H200.", "relaxations of the film with the guest taken out, in r²SCAN at the searches' cutoff, in our DFT code, 3 runs (105 atoms): 82 to 310 s each on 4 vCPUs (AMD EPYC 9755).", "single points in HSE06, then DD-PBE0, with the search for lower states, in our DFT code, 3 runs (106 atoms): 17 to 18 s each on one H100.", "the free atom in r²SCAN, in our DFT code (1 atoms): 161 s on 8 vCPUs (AMD EPYC).", "the free atom in r²SCAN+rVV10, in our DFT code (1 atoms): 165 s on 8 vCPUs (AMD EPYC).", "the free atom in PBEsol, in our DFT code (1 atoms): 28 s on 8 vCPUs (AMD EPYC).", "the free atom in HSE06, in our DFT code (1 atoms): 61 s on 8 vCPUs (AMD EPYC).", "the free atom in DD-PBE0, in our DFT code (1 atoms): 38 s on 8 vCPUs (AMD EPYC 9755).", "the guest's own crystal, relaxed in r²SCAN, in our DFT code (2 atoms): 19 s on 8 vCPUs (AMD EPYC).", "the guest's own crystal, relaxed in r²SCAN+rVV10, in our DFT code (2 atoms): 23 s on 8 vCPUs (AMD EPYC).", "the guest's own crystal, relaxed in PBEsol, in our DFT code (2 atoms): 16 s on 8 vCPUs (AMD EPYC)."]}